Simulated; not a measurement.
{"formula": "CdMoTeO6", "space_group": "P-42_1m", "property": "relaxed structure and ground state", "method": {"name": "PBE0", "program": "dft", "in_general": "The crystal is relaxed with density functional theory in a plane-wave PAW code, using PBE0, a hybrid functional with a quarter of exact exchange, with spin. DFT starts from a learned potential's guess (PET-MAD or PET-OMat) where that lies near the starting structure, and from the starting structure too where the guess goes far. A few collinear magnetic orders are tried wherever a moment survives, and the relaxation keeps the starting symmetry unless such an order lowers it. All this is at 0 K, for perfectly ordered crystals, without zero-point energy, spin–orbit coupling, a Hubbard U or long-range dispersion forces. Here r²SCAN relaxes each crystal first and searches its magnetic orders. PBE0 then relaxes it again on a coarser k-mesh, and its energy is corrected to the usual mesh by the change that r²SCAN shows between the two. In HSE06, where we tested it, that leaves an error of about 2 meV per atom in an insulator, and up to 20 in a metal. Where both functionals give a crystal no moments and a gap of over 0.15 eV, and r²SCAN shows that the coarser mesh displaces its structure, that is corrected in the same way."}, "structure": {"cell": {"a": 5.279, "c": 9.355}, "sites": [["Cd", "2a", 0, 0, 0], ["Mo", "2c", 0, 0.5, 0.309], ["Te", "2c", 0, 0.5, 0.7487], ["O", "4e", 0.1805, 0.6805, 0.4185], ["O", "4e", 0.2823, 0.7823, 0.7878], ["O", "4e", 0.3096, 0.8096, 0.1201]], "relaxed_in": "PBE0", "starting_structure": "a measured one from the Crystallography Open Database", "before_relaxation": {"space_group": "P-42_1m", "cell": {"a": 5.286, "c": 9.066}, "sites": [["Cd", "2a", 0, 0, 0], ["Mo", "2c", 0, 0.5, 0.314], ["Te", "2c", 0, 0.5, 0.7424], ["O", "4e", 0.1803, 0.6803, 0.4299], ["O", "4e", 0.2821, 0.7821, 0.7872], ["O", "4e", 0.309, 0.809, 0.1231]]}}, "values": {"volume_Å3_per_atom": 14.48, "density_g_per_cm3": 5.5, "formation_energy_eV_per_atom": -1.487, "band_gap_eV": 5.27, "least_direct_gap_eV": 5.4, "magnetic_order": "none"}, "measured": ["Measured at an unlisted temperature: a = 5.286 Å and c = 9.066 Å (Zhao et al., Journal of Materials Chemistry C, 2013; COD 7233205). The relaxed volume is 2.9% larger. In the measured cell, the relaxed fractional coordinates put every atom within 0.11 Å of its measured place."], "notes_on_the_results": {"notes": ["Relaxed CdMoTeO₆: space group P-42_1m, 18 atoms in the primitive cell, 14.48 Å³ per atom, 5.50 g/cm³", "Neighbours: Cd has 8 O (4 at 2.22 and 4 at 2.74 Å). Mo has 4 O (2 at 1.69 and 2 at 1.86 Å) [MoO₄ tetrahedron, angles 106 to 122°]. Te has 4 O (2 at 1.88 and 2 at 2.14 Å, the nearest two 98° apart). O1 has 1 Mo at 1.69 Å. O2 has 1 Mo at 1.86 Å, 1 Te at 2.14 Å (Mo–O–Te 141°) and 2 Cd at 2.74 Å. O3 has 1 Te at 1.88 Å and 2 Cd at 2.22 Å. The shortest Cd–Cd distance is 3.73 Å and Cd–Mo 3.91 Å.", "The strongest bonds, judged by their lengths, form layers, and the shortest contact between those is O–O at 3.14 Å.", "Formation energy: −1.487 eV per atom, from hcp Cd (space group P6_3/mmc), bcc Mo (space group Im-3m), trigonal Te (space group P3_121) and O₂ molecules.", "Magnetism: no moments.", "r²SCAN had relaxed the crystal to 14.17 Å³ per atom.", "Band gap (PBE0): 5.27 eV, indirect, from A to a point near k = (0.48, 0, 0.44). The least direct gap is 5.40 eV, at a point near k = (0.46, 0.04, 0.5). On this structure r²SCAN's gap is 3.67 eV, and its least direct gap is 3.78 eV. Here k is in the reciprocal axes of the conventional cell."]}, "run_times": {"this_calculation": ["r²SCAN single point, 3 runs (18 atoms): from 10 s (18 k-points) to 20 s (150 k-points) on 4 vCPUs (AMD EPYC), summing to 42 s.", "r²SCAN relaxation (18 atoms, 36 k-points, 7 steps): 16 s on 4 vCPUs (AMD EPYC).", "r²SCAN relaxation (18 atoms, 150 k-points, 2 steps): 17 s on 16 vCPUs (Intel Xeon).", "PBE0 relaxation (18 atoms, 18 k-points, 10 steps): 99 s on 16 vCPUs (Intel Xeon).", "r²SCAN single point with band energies, 4 runs (18 atoms, 36 k-points): from 16 s (bands at 18 k-points) to 33 s (bands at 44 k-points) on 4 vCPUs (AMD EPYC), summing to 85 s.", "PBE0 single point with band energies (18 atoms, 18 k-points, bands at 3 k-points): 28 s on 16 vCPUs (AMD EPYC).", "Together these used 48 vCPU-minutes."]}}